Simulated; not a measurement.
{"material": "amorphous SiO₂/largely crystalline HfO₂ with an oxide layer of 50% In and 50% Sn", "family": "dipole layers between amorphous silica and largely crystalline hafnia", "design": {"dopant": "Sn", "codopant": "In", "share": 50}, "added_cations_1e14_per_cm2": {"In": 3.63, "Sn": 3.63}, "method": "Learned potentials made this structure. NEP89 quenched the two films, and PET-MAD relaxed them, and then, with every mass set to 25 u, melted the middle of the stack at 5000 K, held it at 3200 K for 4.5 ps, cooled it to 1400 K in 9 ps and then to 100 K, and relaxed it. r²SCAN at 500 eV (PAW, Γ point, dipole correction) then relaxed it for up to 12 steps, towards 0.12 eV/Å. Atoms tagged 0 stayed where the potentials put them, and those tagged 2 moved as one body. The undoped stacks' and crystalline oxides' values were calculated beforehand in the DFT code, with the same PAW files. A threshold shift is the vacuum step of a blank, which is the same stack with a layer of HfO₂, less this stack's.", "check_against_measurements": "This method missed its check: for six elements, differences between mean shifts were 0.32 V off, where 0.25 was allowed and predicting no change gives 0.44. That supports a large change's direction, and not its size. The other quantities are unchecked. No measured shift was compared for In. No measured shift was compared for Sn.", "limits": "There is no silicon channel, gate metal or fixed charge, and the layer was put at the interface by hand. The potentials have no explicit long-range electrostatics. PET-MAD's energies favour large dipoles more than r²SCAN's do, so it probably exaggerates differences between layers. The slab's free faces can set its gap. The melt's height is fixed by an assumed volume for each oxide, which the added thickness mostly repeats.", "note": "This is one small glass. Its step scatters from glass to glass by 0.6 to 1.2 V, depending on the layer, so only the mean of many is a prediction. A state's shares are as the DFT code divides it among the atoms, and another division would give other shares.", "zero_of_the_shifts": "The blank only adds HfO₂ to HfO₂, which should shift nothing, yet its vacuum step lies 0.26 ± 0.05 V from that of the stack with no layer, for an unknown cause. So the zero of these shifts is unsure by about that much, and those from the blank were mostly more negative than the measured ones. This layer's mean shift is negative from the blank and positive from the stack with no layer, so the calculation doesn't show which way it moves a threshold.", "threshold_shift_of_all_cells_V": {"mean": -0.106, "standard_error": 0.069, "cells": 125, "mean_from_the_stack_with_no_layer": 0.149}, "r2SCAN": {"vacuum_step_hafnia_less_silica_eV": -1.65, "slab_gap_eV": 2.704, "highest_filled_state_shares": {"O": 0.95, "Si": 0.0, "Hf": 0.05, "In": 0.0, "Sn": 0.01}, "lowest_empty_state_shares": {"O": 0.57, "Si": 0.01, "Hf": 0.07, "In": 0.1, "Sn": 0.25}, "threshold_shift_V": 0.766, "largest_force_left_eV_per_angstrom": 0.071, "dopants": {"In": {"effective_coordination_number": 4.94, "oxygen_bond_angstrom": 2.115, "share_of_its_oxygens_on_Si": 0.33, "share_of_its_oxygens_on_Hf": 0.47}, "Sn": {"effective_coordination_number": 4.34, "oxygen_bond_angstrom": 1.99, "share_of_its_oxygens_on_Si": 0.22, "share_of_its_oxygens_on_Hf": 0.67}}, "Si_O_Si_bridges": 44, "oxygens_on_one_Si": 8, "O_O_bonds": 0}, "structure_from_the_learned_potentials": {"cell_angstrom": [10.5, 10.5, 29.0], "elements": "O Si O O O O Si O O O Si O O Si O O Si Si Si O O Si O O O Si Si O Si O O O Si O O Si Si O O Si O Si O Si O O O O Si Si O O Si O O Si O O Si O O O O O O O Si O O O Si O O O Hf O O O O O Hf O O Hf O O Hf O O O Hf O O O Hf O O O Hf O Hf O O O O O O O O O O O Hf O O Hf Hf Hf O O Hf O O Hf Hf Hf Hf Hf Hf Hf O O O Hf Hf Hf O O O O O O Hf O O O O O O O In Sn In O O O O Sn In O O In O O Sn Sn", "tags": "0100100010110011011101001011001101001001100010000001001000010111011011111122122211121122122121122121112221121222221121222221212221111111211112121111111111111111111111", "positions_angstrom": [[7.891, 5.193, 6.276], [9.285, 1.927, 10.501], [6.822, 0.282, 8.005], [1.609, 0.13, 7.956], [2.074, 1.327, 10.084], [0.536, 1.276, 5.834], [8.693, 3.921, 6.94], [8.406, 7.182, 7.977], [2.94, 9.645, 11.494], [0.491, 7.145, 7.869], [8.84, 4.738, 10.031], [7.831, 1.814, 9.824], [2.058, 3.404, 5.326], [9.74, 7.282, 8.915], [9.826, 6.012, 9.955], [7.011, 9.032, 9.992], [4.563, 2.6, 8.214], [2.906, 8.075, 11.258], [4.275, 6.081, 13.281], [7.405, 5.015, 10.674], [5.439, 8.671, 7.709], [10.434, 8.19, 11.484], [3.94, 5.146, 5.187], [1.858, 6.798, 5.596], [2.59, 5.352, 9.866], [4.308, 0.776, 5.885], [6.087, 5.881, 11.062], [1.406, 7.391, 11.441], [6.03, 9.64, 8.859], [7.02, 7.79, 5.803], [5.456, 9.644, 12.105], [4.06, 1.436, 11.788], [7.302, 1.797, 8.271], [9.968, 8.515, 9.937], [4.41, 7.724, 5.441], [0.564, 7.515, 6.273], [6.792, 8.867, 11.616], [9.622, 7.086, 5.645], [4.414, 2.258, 5.137], [3.036, 2.336, 10.893], [7.891, 9.547, 12.541], [1.221, 1.483, 8.758], [6.127, 2.892, 8.312], [3.434, 6.524, 5.923], [5.273, 5.204, 12.314], [3.928, 3.719, 7.26], [5.436, 10.142, 5.528], [4.317, 1.161, 7.477], [8.194, 6.815, 6.396], [3.628, 3.622, 5.671], [8.135, 2.38, 6.987], [3.814, 7.334, 12.354], [0.884, 2.815, 6.255], [3.536, 6.479, 7.533], [10.189, 1.473, 9.249], [1.424, 10.497, 6.334], [8.848, 4.271, 8.5], [2.868, 0.084, 5.598], [5.616, 8.594, 6.092], [9.526, 1.333, 11.972], [0.703, 9.109, 6.015], [6.601, 7.267, 11.748], [2.006, 3.18, 11.79], [4.848, 10.382, 9.718], [10.112, 3.799, 6.166], [3.974, 2.906, 9.689], [3.653, 6.317, 9.159], [1.507, 2.741, 7.771], [5.19, 5.992, 9.709], [9.358, 7.282, 12.22], [4.342, 10.436, 11.266], [3.398, 7.826, 9.751], [1.551, 4.203, 18.919], [6.656, 3.231, 19.974], [10.095, 0.628, 22.334], [8.347, 10.012, 22.047], [10.268, 6.078, 20.108], [6.595, 9.69, 23.859], [8.346, 7.289, 21.855], [8.343, 2.039, 21.847], [1.106, 2.132, 19.664], [5.275, 1.422, 17.842], [7.802, 6.054, 15.38], [4.844, 8.543, 23.436], [1.441, 9.763, 16.139], [0.331, 9.494, 12.313], [1.344, 8.545, 23.44], [1.344, 4.766, 22.049], [3.164, 6.504, 20.066], [4.844, 10.013, 22.044], [8.344, 3.29, 23.433], [6.462, 0.725, 20.185], [8.345, 4.764, 22.047], [4.881, 6.588, 14.682], [8.582, 7.57, 19.704], [3.096, 1.998, 23.803], [3.099, 7.249, 23.812], [8.028, 0.53, 18.147], [6.594, 5.878, 22.338], [3.028, 1.362, 20.101], [10.201, 2.84, 13.286], [1.822, 6.977, 17.844], [4.842, 4.765, 22.048], [6.591, 7.25, 23.807], [6.594, 1.998, 23.801], [3.343, 1.659, 15.827], [10.102, 0.881, 20.211], [4.841, 7.29, 21.852], [3.173, 4.549, 16.443], [4.842, 2.039, 21.847], [10.091, 1.996, 23.806], [1.344, 10.014, 22.046], [3.094, 0.628, 22.332], [1.341, 7.292, 21.857], [9.879, 3.288, 19.844], [6.287, 10.072, 18.146], [8.346, 8.542, 23.438], [1.404, 1.226, 15.925], [3.093, 9.691, 23.86], [1.341, 2.041, 21.85], [4.843, 3.29, 23.433], [10.096, 9.689, 23.863], [10.092, 7.247, 23.815], [2.981, 5.375, 18.277], [10.094, 5.88, 22.341], [1.054, 7.583, 19.736], [1.343, 3.292, 23.435], [6.596, 0.627, 22.332], [3.093, 5.88, 22.34], [5.038, 7.567, 19.741], [9.998, 7.885, 18.114], [10.246, 4.633, 16.505], [6.353, 8.799, 16.598], [8.327, 1.856, 19.585], [6.592, 4.701, 18.674], [4.914, 2.043, 19.776], [6.594, 4.438, 23.861], [4.448, 3.817, 18.702], [1.153, 2.885, 14.695], [0.938, 1.731, 17.738], [5.198, 6.372, 17.928], [10.094, 4.437, 23.863], [9.953, 4.709, 18.47], [3.092, 4.438, 23.863], [9.568, 3.538, 10.895], [8.539, 3.302, 14.104], [0.806, 6.784, 15.049], [10.186, 1.022, 14.557], [0.137, 4.9, 13.18], [10.105, 8.674, 20.391], [9.416, 6.546, 14.081], [0.408, 8.162, 16.39], [1.675, 5.198, 11.705], [2.912, 5.25, 13.506], [9.379, 8.586, 15.009], [6.907, 8.545, 19.428], [4.516, 9.245, 18.996], [9.448, 10.016, 13.581], [1.54, 4.852, 15.106], [6.49, 6.06, 20.244], [8.248, 3.44, 17.99], [8.216, 3.995, 15.929], [8.238, 5.93, 18.406], [6.112, 4.124, 16.568], [6.147, 6.933, 16.108], [4.468, 2.956, 16.695]]}, "structure_after_r2SCAN": {"cell_angstrom": [10.5, 10.5, 29.0], "elements": "O Si O O O O Si O O O Si O O Si O O Si Si Si O O Si O O O Si Si O Si O O O Si O O Si Si O O Si O Si O Si O O O O Si Si O O Si O O Si O O Si O O O O O O O Si O O O Si O O O Hf O O O O O Hf O O Hf O O Hf O O O Hf O O O Hf O O O Hf O Hf O O O O O O O O O O O Hf O O Hf Hf Hf O O Hf O O Hf Hf Hf Hf Hf Hf Hf O O O Hf Hf Hf O O O O O O Hf O O O O O O O In Sn In O O O O Sn In O O In O O Sn Sn", "tags": "0100100010110011011101001011001101001001100010000001001000010111011011111122122211121122122121122121112221121222221121222221212221111111211112121111111111111111111111", "positions_angstrom": [[7.891, 5.193, 6.276], [9.284, 1.939, 10.473], [6.822, 0.282, 8.005], [1.609, 0.13, 7.956], [2.059, 1.32, 10.094], [0.536, 1.276, 5.834], [8.693, 3.921, 6.94], [8.406, 7.182, 7.977], [2.999, 9.687, 11.496], [0.491, 7.145, 7.869], [8.888, 4.756, 10.016], [7.823, 1.827, 9.827], [2.058, 3.404, 5.326], [9.74, 7.282, 8.915], [9.89, 6.016, 9.947], [7.038, 9.074, 9.991], [4.563, 2.6, 8.214], [2.95, 8.137, 11.17], [4.364, 6.147, 13.167], [7.47, 5.079, 10.65], [5.439, 8.671, 7.709], [10.495, 8.262, 11.395], [3.94, 5.146, 5.187], [1.858, 6.798, 5.596], [2.694, 5.393, 9.854], [4.308, 0.776, 5.885], [6.167, 5.958, 11.024], [1.455, 7.457, 11.332], [6.03, 9.64, 8.859], [7.02, 7.79, 5.803], [5.524, 9.73, 12.119], [4.057, 1.482, 11.796], [7.302, 1.797, 8.271], [9.96, 8.558, 9.872], [4.41, 7.724, 5.441], [0.564, 7.515, 6.273], [6.851, 8.934, 11.621], [9.622, 7.086, 5.645], [4.414, 2.258, 5.137], [3.017, 2.344, 10.882], [7.935, 9.604, 12.575], [1.221, 1.483, 8.758], [6.127, 2.892, 8.312], [3.434, 6.524, 5.923], [5.38, 5.242, 12.261], [3.928, 3.719, 7.26], [5.436, 10.142, 5.528], [4.317, 1.161, 7.477], [8.194, 6.815, 6.396], [3.628, 3.622, 5.671], [8.135, 2.38, 6.987], [3.885, 7.362, 12.21], [0.884, 2.815, 6.255], [3.536, 6.479, 7.533], [10.18, 1.483, 9.221], [1.424, 10.497, 6.334], [8.848, 4.271, 8.5], [2.868, 0.084, 5.598], [5.616, 8.594, 6.092], [9.556, 1.35, 11.938], [0.703, 9.109, 6.015], [6.657, 7.334, 11.747], [1.951, 3.196, 11.746], [4.871, 10.412, 9.726], [10.112, 3.799, 6.166], [3.955, 2.904, 9.681], [3.725, 6.378, 9.134], [1.507, 2.741, 7.771], [5.271, 6.093, 9.674], [9.426, 7.38, 12.16], [4.389, 10.488, 11.279], [3.438, 7.904, 9.663], [1.752, 4.46, 18.633], [6.873, 3.507, 19.692], [10.319, 0.937, 22.046], [8.572, 10.321, 21.759], [10.494, 6.371, 19.833], [6.82, 9.999, 23.57], [8.57, 7.597, 21.567], [8.567, 2.348, 21.559], [1.339, 2.415, 19.387], [5.438, 1.66, 17.571], [7.886, 6.231, 15.13], [5.068, 8.851, 23.148], [1.822, 9.909, 15.975], [0.416, 9.583, 12.171], [1.568, 8.853, 23.151], [1.568, 5.074, 21.761], [3.395, 6.772, 19.793], [5.068, 10.322, 21.756], [8.568, 3.598, 23.145], [6.687, 1.002, 19.891], [8.569, 5.072, 21.759], [4.941, 6.751, 14.544], [8.806, 7.854, 19.43], [3.32, 2.306, 23.515], [3.323, 7.557, 23.524], [8.214, 0.86, 17.813], [6.819, 6.186, 22.05], [3.25, 1.616, 19.849], [10.393, 2.904, 13.152], [2.035, 7.195, 17.566], [5.066, 5.074, 21.76], [6.815, 7.558, 23.518], [6.818, 2.306, 23.513], [3.635, 1.866, 15.452], [10.324, 1.171, 19.91], [5.065, 7.598, 21.564], [3.371, 4.742, 16.224], [5.066, 2.348, 21.559], [10.315, 2.305, 23.518], [1.568, 10.323, 21.758], [3.318, 0.937, 22.044], [1.565, 7.6, 21.569], [10.093, 3.567, 19.545], [6.504, 10.349, 17.844], [8.57, 8.85, 23.15], [1.715, 1.359, 15.686], [3.317, 9.999, 23.571], [1.565, 2.35, 21.561], [5.067, 3.598, 23.145], [10.32, 9.997, 23.574], [10.316, 7.555, 23.527], [3.216, 5.611, 18.039], [10.318, 6.188, 22.053], [1.27, 7.899, 19.46], [1.567, 3.601, 23.147], [6.82, 0.935, 22.043], [3.317, 6.189, 22.052], [5.26, 7.854, 19.457], [10.261, 8.173, 17.881], [10.35, 4.995, 16.206], [6.538, 9.068, 16.285], [8.544, 2.137, 19.29], [6.807, 4.973, 18.407], [5.127, 2.313, 19.499], [6.818, 4.747, 23.573], [4.651, 4.078, 18.474], [1.277, 3.057, 14.609], [1.289, 1.944, 17.479], [5.396, 6.636, 17.657], [10.318, 4.746, 23.575], [10.163, 5.01, 18.203], [3.316, 4.747, 23.575], [9.604, 3.543, 10.861], [8.69, 3.269, 13.955], [1.12, 7.01, 14.776], [10.496, 1.084, 14.372], [0.221, 5.004, 13.088], [10.323, 8.97, 20.137], [9.636, 6.702, 14.028], [0.738, 8.343, 16.165], [1.734, 5.266, 11.628], [3.035, 5.267, 13.364], [9.616, 8.75, 14.912], [7.134, 8.827, 19.105], [4.734, 9.521, 18.703], [9.573, 10.147, 13.451], [1.681, 5.02, 14.968], [6.713, 6.354, 19.961], [8.468, 3.735, 17.727], [8.341, 4.173, 15.668], [8.458, 6.219, 18.146], [6.29, 4.312, 16.342], [6.301, 7.206, 15.839], [4.664, 3.168, 16.409]]}, "run_times": ["melt and quench of 2 cells with the learned potential PET-MAD, 64 runs (166 atoms): 2,500 to 6,075 s each on 4 vCPUs (AMD EPYC, Intel Xeon).", "r²SCAN relaxation, 127 runs (166 atoms): 131 to 1,155 s each on 16 vCPUs (AMD EPYC, Intel Xeon).", "HSE06 single point, 4 runs (166 atoms): 437 to 1,219 s each on 16 vCPUs (AMD EPYC, Intel Xeon)."]}